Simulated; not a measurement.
{"formula": "MgGa2O4", "space_group": "Imma", "property": "dielectric response", "method": {"name": "r²SCAN perturbation theory, at 0 K", "program": "dft", "known_error": "In our tests against measurements, in r²SCAN, electronic permittivities of main-group and closed-shell compounds were typically 4% too high (65 crystals), and static ones under 20 were 4% off (85, mostly measured at room temperature)."}, "notes": ["The indices and the reflectance, at normal incidence, hold well below the gap and above the vibrations, and the polarisability is by Clausius and Mossotti's relation. A single permittivity is a mean over directions, and the single index and the reflectance follow from the mean electronic permittivity. The principal indices are listed lowest first, and the birefringence is their spread.", "Tensors have x along a and y in the plane of a and b, and a Born tensor is that of the atom at its site's listed position, with a row for each direction of the field. An element's sites are numbered in the structure's order.", "The listed frequencies are harmonic, at Γ and transverse, with each degenerate set given once. Stability away from Γ wasn't calculated.", "The remaining notes are on the crystal's structure and ground state.", "The gap in r²SCAN is typically 20 to 30% too narrow, by our tests."], "caution": "The crystal's structure or ground state is in some doubt; see the notes after the results.", "values": {"static_permittivity": 9.89, "electronic_permittivity": 3.58, "ionic_permittivity": 6.31, "refractive_index": 1.89, "principal_refractive_indices": [1.89, 1.892, 1.894], "birefringence": 0.004, "reflectance_below_the_gap": 0.095, "electronic_polarisability_Å3_per_formula_unit": 7.8, "static_permittivity_tensor": [[10.5, 0, 0], [0, 10.0, 0], [0, 0, 9.13]], "electronic_permittivity_tensor": [[3.58, 0, 0], [0, 3.57, 0], [0, 0, 3.59]], "born_charges_e": [{"site": "Mg", "mean": 2.05, "tensor": [[1.94, 0, 0.12], [0, 2.17, 0], [0.16, 0, 2.04]]}, {"site": "Ga1", "mean": 3.2, "tensor": [[3.05, 0, 0], [0, 3.36, -0.3], [0, -0.29, 3.19]]}, {"site": "Ga2", "mean": 2.93, "tensor": [[3.17, 0, 0], [0, 2.66, 0], [0, 0, 2.95]]}, {"site": "O1", "mean": -1.97, "tensor": [[-1.61, 0, 0], [0, -2.09, 0.34], [0, 0.37, -2.22]]}, {"site": "O2", "mean": -2.11, "tensor": [[-2.47, 0, 0.39], [0, -2.0, 0], [0.38, 0, -1.86]]}], "infrared_active_frequencies_cm-1": [163, 191, 191, 210, 224, 280, 380, 383, 402, 422, 432, 438, 455, 469, 510, 550, 559, 583, 621, 718], "permittivity_that_each_adds": [0.21, 0.19, 0.01, 0.18, 0.46, 0.04, 1.58, 0.56, 0.41, 0.77, 0.31, 0.0, 0.6, 0.06, 0.13, 0.08, 0.2, 0.24, 0.27, 0.01], "other_optical_frequencies_cm-1": [147, 207, 211, 211, 302, 340, 345, 346, 352, 361, 438, 465, 498, 519, 538, 581, 607, 642, 733], "highest_polar_longitudinal_frequency_cm-1": 752}, "measured": ["Measured on Mg(GaO2)2 (alloy, Fd-3m): highest zone-centre phonon 744 cm⁻¹ (Raman).", "Measured on Mg(GaO2)2 (alloy, Fd-3m): highest zone-centre phonon 752.2 cm⁻¹ (Raman).", "Measured on MgGa2O4 (spinel, Fd-3m): refractive index 1.88 (single crystal, at 600 nm, ellipsometry).", "Measured on MgGa2O4 (spinel, Fd-3m): refractive index 1.869 (single crystal, at 800 nm, ellipsometry).", "Measured on MgGa2O4 (spinel, Fd-3m): refractive index 2 (single crystal, at 300 nm, ellipsometry).", "Measured on Mg(GaO2)2 (alloy, Fd-3m): static permittivity 9.4 (microwave Hakki-Coleman resonator).", "Measured on MgGa2O4 (spinel, Fd-3m): static permittivity 9.3 (maximum value among ceramics)."], "structure": {"cell": {"a": 5.814, "b": 5.898, "c": 8.241}, "sites": [["Mg", "4c", 0.25, 0.25, 0.25], ["Ga", "4a", 0, 0, 0], ["Ga", "4e", 0, 0.25, 0.6347], ["O", "8h", 0, 0.009, 0.2375], ["O", "8i", 0.2359, 0.25, 0.0003]], "relaxed_in": "r²SCAN", "starting_structure": "a calculated one from the Materials Project"}, "ground_state": {"method": "r²SCAN", "program": "dft", "energy_above_hull_meV_per_atom": 6, "magnetic_order": "none"}, "notes_on_the_results": {"notes": ["Of the 6.31 that the ions add to the mean permittivity, 1.58 comes from the vibration at 380 cm⁻¹ (kinetic energy 78% O and 16% Ga), 0.77 from that at 422 cm⁻¹ (47% Mg, 38% O and 15% Ga) and 0.60 from that at 455 cm⁻¹ (54% O and 44% Mg). The lowest vibration that adds 0.1 or more is at 163 cm⁻¹ (75% Ga, 14% Mg and 11% O), and adds 0.21. The polar vibrations' mean frequency, weighted by what each adds and taken over inverse squares, is 334 cm⁻¹.", "The lowest optical vibration's kinetic energy is 87% Ga, and the highest one's 100% O.", "The structure's symmetry forbids piezoelectricity.", "The remaining notes are on the crystal's structure and ground state.", "The crystal lies 6 meV per atom above another structure of this formula, one from OQMD in space group P4_122."]}, "run_times": {"this_property": ["r²SCAN DFPT Γ-point phonons, permittivity and Born charges with their ground state (14 atoms, 4×4×4 k-mesh, further k-points of its own for the field's response): 25 s on 16 vCPUs (AMD EPYC)."]}}